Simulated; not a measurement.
{"formula": "HfSe2", "space_group": "P-3m1", "property": "band gap", "method": {"name": "HSE06, without phonons or spin–orbit coupling, but for the values that name the coupling", "program": "dft", "known_error": "In our tests on 150 semiconductors to which it gave 1 to 4 eV, HSE06 missed the measured gap by 0.3 eV on average, and was up to about 1 eV too narrow in ionic ones."}, "notes": ["HSE06's band edges were sought on its k-mesh, at points where the ground state's bands lie at or near their edges, and where its own levels pointed to a narrower gap. So a place that symmetry doesn't fix is usually taken from those bands, and is only rough.", "The change that spin–orbit coupling makes to the gap is from HSE06 made self-consistent with it.", "In our tests on 16 gaps under 4 eV, HSE06 with the coupling was 0.2 eV narrower than measured on average, and it can be 1 eV narrower in an ionic crystal.", "Coordinates of k are in the reciprocal axes of the conventional cell."], "values": {"band_gap_eV": 1.16, "gap_type": "indirect", "valence_top_at": "Γ", "conduction_bottom_at": "L", "least_direct_gap_eV": 2.25, "least_direct_gap_at": "near k = (0, 0.22, 0.11)", "band_gap_with_spin_orbit_eV": 0.96, "least_direct_gap_with_spin_orbit_eV": 1.99}, "measured": ["Measured: band gap 1.13 eV (n-type).", "Measured: band gap 1.1 eV.", "Measured: smallest direct gap 2.02 eV (1T, reflectivity)."], "structure": {"cell": {"a": 3.752, "c": 6.207}, "sites": [["Hf", "1a", 0, 0, 0], ["Se", "2d", "1/3", "2/3", 0.2511]], "relaxed_in": "r²SCAN+rVV10", "starting_structure": "a calculated one from the Materials Project"}, "ground_state": {"method": "r²SCAN+rVV10", "program": "dft", "energy_above_hull_meV_per_atom": 0, "band_gap_eV": 0.79, "band_gap_with_spin_orbit_eV": 0.61, "magnetic_order": "none"}, "run_times": {"this_property": ["HSE06 single point with band energies, 2 runs (3 atoms, bands at 2 k-points): 12 s (75 k-points) and 29 s (243 k-points) on 16 vCPUs (AMD EPYC).", "HSE06+SOC single point with band energies (3 atoms, 75 k-points, bands at 2 k-points): 57 s on 16 vCPUs (AMD EPYC).", "Together these used 26 vCPU-minutes."]}}